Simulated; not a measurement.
{"formula": "TlTi2(PO4)3", "space_group": "R-3c", "property": "phonon spectrum", "method": {"name": "harmonic phonons by finite displacements in r²SCAN", "program": "The DFT code for the forces and phonopy 4.13 for the interpolation, with our own scripts for the force constants and sums", "known_error": "In our tests of r²SCAN on insulators without moments, the highest optical frequency at Γ, without any longitudinal shift, was typically 1.3% from the measured one (91 crystals) and the entropy at 298 K 1.2% (62), with nine in ten within about 6 and 4%, but one soft polar mode was 30% too low."}, "notes": ["The force constants are from frozen waves at 4 distinct wavevectors, on a superlattice that is at least 16 Å across.", "The LO–TO splitting is from Born charges and ε∞ found by perturbation theory with r²SCAN.", "The sums over the modes are given whether or not the crystal survives to each temperature, and leave out anharmonicity and thermal expansion.", "An instability between the calculated wavevectors could be missed, as could a weak one to a uniform strain.", "The Debye temperature is that of a Debye spectrum with the same mean frequency, and can lie far from the usual one, which rests on the sound waves.", "The dispersion's lines are in the reciprocal axes of the conventional cell, and run from Γ up to the wave that doubles the primitive cell. A point with * is interpolated, which is least sure for the lowest branches, and can make a real mode imaginary. At ζ = 0 the longitudinal modes have their shift for that direction. Only the lowest and the highest modes are listed, and … stands for the rest.", "Wavevectors q are in the reciprocal axes of the conventional cell.", "The vibrations are calculated without spin–orbit coupling, which can shift them with such heavy atoms.", "The remaining notes are on the crystal's structure and ground state.", "In a wide-gap oxide of Ti, V, Nb, Ta, Mo or W, the gap in r²SCAN is typically 0 to 15% below the measured edge of absorption, by our tests."], "structure": {"cell": {"a": 8.349, "c": 23.611}, "sites": [["Tl", "6b", 0, 0, 0], ["Ti", "12c", 0, 0, 0.1512], ["P", "18e", 0.2801, 0, 0.25], ["O", "36f", 0.0311, 0.2004, 0.8984], ["O", "36f", 0.0635, 0.2113, 0.1993]], "relaxed_in": "r²SCAN", "starting_structure": "a calculated one from the Materials Cloud three-dimensional crystals database, as copied in the data set Massive Atomic Diversity"}, "values": {"has_imaginary_modes": false, "highest_frequency_cm-1": 1218, "optical_frequencies_at_gamma_cm-1": [34, 34, 44, 44, 46, 62, 80, 89, 89, 136, 136, 141, 142, 142, 162, 170, 170, 173, 174, 174, 182, 188, 194, 195, 195, 202, 202, 210, 237, 237, 258, 258, 281, 281, 282, 282, 288, 288, 298, 298, 298, 299, 312, 318, 318, 327, 327, 336, 336, 342, 366, 366, 374, 409, 409, 421, 421, 425, 443, 447, 447, 451, 474, 532, 532, 536, 536, 555, 555, 556, 556, 560, 585, 585, 585, 620, 628, 628, 633, 633, 659, 970, 970, 976, 976, 981, 981, 981, 983, 983, 997, 1003, 1006, 1006, 1010, 1010, 1047, 1047, 1050, 1050, 1057, 1082, 1191, 1191, 1218], "frequencies_at_zone_boundary_cm-1": {"q = (1/2, 0, 1/2)": [28, 28, 34, 34, 61, 61, 63, 63, 95, 95, 104, 104, 117, 117, 132, 132, 141, 141, 152, 152, 168, 168, 184, 184, 197, 197, 207, 207, 223, 223, 230, 230, 242, 242, 252, 252, 270, 270, 274, 274, 300, 300, 303, 303, 308, 308, 330, 330, 336, 336, 343, 343, 358, 358, 386, 386, 409, 409, 427, 427, 437, 437, 444, 444, 459, 459, 543, 543, 548, 548, 551, 551, 560, 560, 572, 572, 581, 581, 630, 630, 632, 632, 648, 648, 971, 971, 977, 977, 980, 980, 980, 980, 997, 997, 1007, 1007, 1010, 1010, 1049, 1049, 1053, 1053, 1064, 1064, 1180, 1180, 1204, 1204], "q = (0, 1/2, 1)": [30, 30, 31, 32, 61, 65, 77, 84, 87, 88, 101, 101, 105, 114, 123, 126, 136, 138, 145, 151, 159, 160, 172, 177, 183, 190, 192, 195, 218, 224, 232, 242, 244, 263, 264, 270, 272, 281, 289, 292, 298, 298, 300, 308, 310, 315, 316, 321, 321, 341, 343, 351, 352, 357, 381, 382, 398, 398, 420, 421, 435, 441, 447, 460, 461, 466, 528, 540, 541, 544, 549, 555, 562, 564, 565, 575, 580, 581, 616, 629, 634, 642, 649, 652, 972, 975, 976, 977, 979, 981, 982, 982, 992, 994, 1006, 1009, 1009, 1010, 1046, 1049, 1052, 1059, 1061, 1064, 1165, 1196, 1197, 1208], "q = (0, 0, 3/2)": [30, 30, 30, 30, 62, 62, 75, 75, 108, 108, 108, 108, 117, 117, 117, 117, 153, 153, 153, 153, 159, 159, 180, 180, 201, 201, 215, 215, 215, 215, 224, 224, 250, 250, 250, 250, 275, 275, 275, 275, 297, 297, 302, 302, 302, 302, 313, 313, 336, 336, 336, 336, 382, 382, 382, 382, 409, 409, 434, 434, 434, 434, 449, 449, 492, 492, 545, 545, 545, 545, 559, 559, 564, 564, 564, 564, 572, 572, 633, 633, 633, 633, 641, 641, 973, 973, 973, 973, 980, 980, 980, 980, 987, 987, 1009, 1009, 1009, 1009, 1049, 1049, 1049, 1049, 1070, 1070, 1183, 1183, 1206, 1206]}, "dispersion_cm-1": {"(ζ, 0, 0)": {"ζ = 0": [0, 0, 0, 34, 34, 44, 46, 48, 62, 80, 89, 89, 136, 136, 141, 142, 142, 162, 170, 171, "…", 1082, 1167, 1191, 1191, 1218], "ζ = 3/4*": [28, 30, 31, 33, 61, 63, 68, 80, 91, 96, 98, 104, 111, 124, 130, "…", 1072, 1167, 1197, 1198, 1209], "ζ = 3/2": [30, 30, 31, 32, 61, 65, 77, 84, 87, 88, 101, 101, 105, 114, 123, "…", 1064, 1165, 1196, 1197, 1208]}, "(ζ, ζ, 0)": {"ζ = 0": [0, 0, 0, 34, 34, 44, 46, 48, 62, 80, 89, 89, 136, 136, 141, 142, 142, 162, 170, 171, "…", 1082, 1167, 1191, 1191, 1218], "ζ = 1/3*": [29, 29, 31, 32, 56, 62, 64, 68, 86, 89, 92, 103, 116, 125, 131, "…", 1061, 1174, 1189, 1195, 1208], "ζ = 1/2": [30, 30, 31, 32, 61, 65, 77, 84, 87, 88, 101, 101, 105, 114, 123, "…", 1064, 1165, 1196, 1197, 1208]}, "(0, 0, ζ)": {"ζ = 0": [0, 0, 0, 34, 34, 44, 44, 46, 62, 89, 89, 91, 136, 136, 141, 142, 142, 162, 170, 170, 173, 174, 174, 182, "…", 1082, 1141, 1191, 1215, 1218], "ζ = 3/4*": [29, 29, 33, 33, 51, 62, 64, 64, 64, 97, 97, 98, 116, 125, 125, 139, 139, 154, 154, 169, 178, 178, 180, "…", 1078, 1154, 1196, 1209, 1213], "ζ = 3/2": [30, 30, 30, 30, 62, 62, 75, 75, 108, 108, 108, 108, 117, 117, 117, 117, 153, 153, 153, 153, 159, 159, 180, 180, 201, 201, 215, 215, 215, 215, 224, 224, 250, 250, 250, 250, 275, 275, 275, 275, 297, 297, 302, 302, 302, 302, "…", 1009, 1009, 1009, 1009, 1049, 1049, 1049, 1049, 1070, 1070, 1183, 1183, 1206, 1206]}}, "density_of_states": {"bin_width_cm-1": 100, "percent_of_modes": [10, 15, 14, 13, 9, 11, 6, 0, 0, 9, 9, 2, 1]}, "mean_frequency_cm-1": 477, "mean_frequency_by_element_cm-1": {"Tl": 45, "Ti": 321, "P": 639, "O": 498}, "debye_temperature_of_the_mean_frequency_K": 915, "widest_gap_cm-1": 309, "branch_groups": [{"branches": 66, "range_cm-1": [0, 499], "kinetic_energy_percent": {"O": 67, "Ti": 16}}, {"branches": 12, "range_cm-1": [528, 586], "kinetic_energy_percent": {"O": 56, "P": 35}}, {"branches": 6, "range_cm-1": [616, 659], "kinetic_energy_percent": {"O": 65, "P": 28}}, {"branches": 14, "range_cm-1": [968, 1012], "kinetic_energy_percent": {"O": 61, "P": 38}}, {"branches": 6, "range_cm-1": [1046, 1082], "kinetic_energy_percent": {"O": 97}}, {"branches": 4, "range_cm-1": [1141, 1218], "kinetic_energy_percent": {"O": 67, "P": 33}}], "zero_point_energy_meV_per_atom": 88.7, "vibrational_free_energy_meV_per_atom": {"50 K": 88, "100 K": 86, "200 K": 77, "298 K": 62, "600 K": -18, "1000 K": -174}, "vibrational_entropy_J_per_K_mol_atoms": {"50 K": 2.1, "100 K": 5.4, "200 K": 12.2, "298 K": 18.1, "600 K": 31.6, "1000 K": 43.2}, "isochoric_heat_capacity_J_per_K_mol_atoms": {"50 K": 3.1, "100 K": 7.0, "200 K": 12.9, "298 K": 16.5, "600 K": 21.6, "1000 K": 23.6}, "isochoric_specific_heat_at_298_K_J_per_g_K": 0.508, "mean_on_site_force_constant_N_per_m": {"Tl": 36, "Ti": 368, "P": 962, "O": 342}, "rms_displacement_along_one_axis_at_298_K_Å": {"Tl": 0.162, "Ti": 0.065, "P": 0.066, "O": 0.104}, "rms_displacement_along_one_axis_at_0_K_Å": {"Tl": 0.047, "Ti": 0.038, "P": 0.039, "O": 0.061}, "rms_displacement_by_axis_at_298_K_Å": {"Tl": {"c": 0.096, "perpendicular to c": 0.186}, "Ti": {"c": 0.061, "perpendicular to c": 0.068}, "P": {"c": 0.064, "perpendicular to c": 0.067}, "O": {"c": 0.098, "perpendicular to c": 0.107}}}, "ground_state": {"method": "r²SCAN", "program": "dft", "energy_above_hull_meV_per_atom": 0, "magnetic_order": "none"}, "notes_on_the_results": {"notes": ["The optical frequencies at Γ are without the shift of the longitudinal modes, which takes none above the highest.", "The zone's boundary is listed only where a wave doubles the cell. The softest mode there has 89% of its kinetic energy on Tl, and moves the atoms mostly perpendicular to c. Tl moves furthest."]}, "run_times": {"this_property": ["r²SCAN single point (36 atoms, 4×4×4 k-mesh): 35 s on 4 vCPUs (AMD EPYC).", "r²SCAN single point, 85 runs: from 19 s (36 atoms, 4×4×4 k-mesh) to 68 s (72 atoms, 32 k-points) on 16 vCPUs (AMD EPYC), summing to 62 min.", "r²SCAN DFPT permittivity and Born charges with their ground state (36 atoms, 25 k-points, further k-points of its own for the field's response): 28 s on 16 vCPUs (AMD EPYC).", "phonopy, phonon spectrum and thermal properties from given force constants (36 atoms): 12 s on 4 vCPUs (AMD EPYC).", "phonopy, phonon density of states from given force constants (36 atoms): 6 s on 4 vCPUs (AMD EPYC).", "phonopy, phonon dispersion from given force constants (36 atoms): 3 s on 4 vCPUs (AMD EPYC).", "Together these used 17 vCPU-hours."]}}